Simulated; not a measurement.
{"material": "amorphous SiO₂/largely crystalline HfO₂ with an oxide layer of 50% B and 50% Ca, at 10.9×10¹⁴ cations/cm²", "family": "thinner and thicker dipole layers between amorphous silica and largely crystalline hafnia", "design": {"dopant": "B", "codopant": "Ca", "share": 50, "cations": 12}, "added_cations_1e14_per_cm2": {"B": 5.44, "Ca": 5.44}, "method": "Learned potentials made this structure. NEP89 quenched the two films, and PET-MAD relaxed them, and then, with every mass set to 25 u, melted the middle of the stack at 5000 K, held it at 3200 K for 4.5 ps, cooled it to 1400 K in 9 ps and then to 100 K, and relaxed it. r²SCAN at 500 eV (PAW, Γ point, dipole correction) then relaxed it for up to 12 steps, towards 0.12 eV/Å. Atoms tagged 0 stayed where the potentials put them, and those tagged 2 moved as one body. The undoped stacks' and crystalline oxides' values were calculated beforehand in the DFT code, with the same PAW files. A threshold shift is the vacuum step of a blank, which is the same stack with a layer of HfO₂, less this stack's. The blank's layer has as many cations as this one. What HSE06 adds to the blank is taken from a blank with eight. No cell was tested for whether bonds still join the silica to the hafnia.", "check_against_measurements": "At this dose the method failed its check. With La, Al and Y, mean shifts from the blank were 0.37 V off, where predicting no shift gives 0.29, though the three came out in the measured order. From the stack with no layer, which wasn't the check's zero, they were 0.20 V off. The measured values were interpolated or scaled from other doses, and the other elements and quantities are unchecked at this one. No measured shift was compared for B. No measured shift was compared for Ca.", "limits": "There is no silicon channel, gate metal or fixed charge, and the layer was put at the interface by hand. The potentials have no explicit long-range electrostatics. PET-MAD's energies favour large dipoles more than r²SCAN's do, so it probably exaggerates differences between layers. The slab's free faces can set its gap. The melt's height is fixed by an assumed volume for each oxide, which the added thickness mostly repeats.", "note": "This is one small glass. Its step scatters from glass to glass by 0.6 to 1.2 V, depending on the layer, so only the mean of many is a prediction. A state's shares are as the DFT code divides it among the atoms, and another division would give other shares.", "zero_of_the_shifts": "The blank only adds HfO₂ to HfO₂, which should shift nothing, yet its vacuum step lies 0.41 ± 0.05 V from that of the stack with no layer, for an unknown cause. So the zero of these shifts is unsure by about that much, and those from the blank were mostly more negative than the measured ones.", "threshold_shift_of_all_cells_V": {"mean": -0.853, "standard_error": 0.074, "cells": 128, "mean_from_the_stack_with_no_layer": -0.443}, "r2SCAN": {"vacuum_step_hafnia_less_silica_eV": -1.067, "slab_gap_eV": 4.373, "highest_filled_state_shares": {"O": 0.92, "Si": 0.01, "Hf": 0.0, "B": 0.01, "Ca": 0.05}, "lowest_empty_state_shares": {"O": 0.4, "Si": 0.0, "Hf": 0.6, "B": 0.0, "Ca": 0.0}, "threshold_shift_V": -0.001, "largest_force_left_eV_per_angstrom": 0.071, "dopants": {"B": {"effective_coordination_number": 2.76, "oxygen_bond_angstrom": 1.349, "share_of_its_oxygens_on_Si": 0.07, "share_of_its_oxygens_on_Hf": 0.6}, "Ca": {"effective_coordination_number": 4.57, "oxygen_bond_angstrom": 2.309, "share_of_its_oxygens_on_Si": 0.4, "share_of_its_oxygens_on_Hf": 0.35}}, "Si_O_Si_bridges": 45, "oxygens_on_one_Si": 6, "O_O_bonds": 0}, "structure_from_the_learned_potentials": {"cell_angstrom": [10.5, 10.5, 30.0], "elements": "O O Si O Si O Si O O O O Si O Si O O Si O O O O O O Si O O O O Si O O O Si Si Si O O Si O O Si O Si O O Si Si O O Si O Si Si O Si Si O O O O O O O O O O O Si O O Si Si Hf O O Hf O Hf Hf O O O O O O Hf O Hf O O O O O Hf Hf O Hf Hf O O Hf Hf O O Hf Hf Hf O O Hf O Hf O O O O O O Hf Hf O O O Hf O Hf O O O O O O O O O O O O Hf O O O Hf Hf O B O O Ca O B B Ca Ca O Ca B O O O O Ca O O O O O B Ca B O", "tags": "111000110001001010101111110011110111101001001100010100001011100110110101222222112212222211212222122111211211212111222212121211211121111121121121111111111111111111111111111", "positions_angstrom": [[7.074, 2.874, 10.69], [3.223, 5.698, 10.204], [0.017, 7.262, 12.382], [10.055, 2.446, 9.163], [4.059, 4.326, 6.213], [10.076, 6.903, 8.005], [2.412, 6.831, 10.979], [8.495, 2.605, 12.87], [9.13, 8.247, 6.126], [6.52, 6.773, 7.968], [8.006, 0.011, 6.058], [4.377, 8.944, 10.737], [5.602, 4.932, 6.147], [1.937, 6.441, 5.905], [1.388, 7.483, 9.912], [5.473, 0.71, 6.796], [6.81, 5.631, 13.73], [7.048, 4.171, 8.2], [7.301, 6.727, 12.554], [9.766, 10.467, 7.911], [9.072, 0.315, 10.399], [5.499, 8.077, 10.0], [3.488, 9.753, 9.675], [3.066, 0.817, 9.65], [4.913, 3.914, 9.753], [10.462, 8.792, 11.791], [3.003, 5.303, 5.367], [2.064, 6.485, 7.531], [9.446, 10.109, 11.862], [6.441, 4.248, 12.954], [2.095, 3.503, 9.583], [2.852, 4.907, 15.416], [3.913, 1.186, 6.64], [8.036, 6.514, 11.105], [6.525, 4.056, 9.734], [5.012, 9.927, 11.874], [1.476, 6.466, 12.235], [9.46, 9.825, 6.421], [7.147, 5.387, 10.409], [7.665, 1.368, 8.253], [1.809, 9.397, 6.163], [8.007, 7.773, 10.065], [6.841, 5.403, 7.145], [6.835, 9.361, 8.172], [8.215, 9.64, 12.765], [0.878, 2.558, 10.1], [6.793, 7.977, 9.027], [0.389, 10.054, 5.637], [3.007, 0.001, 5.93], [4.49, 0.992, 12.29], [3.948, 2.685, 5.921], [3.429, 4.386, 9.292], [1.074, 7.456, 8.366], [0.328, 6.162, 5.6], [9.141, 1.09, 8.927], [9.542, 6.713, 6.478], [3.426, 0.951, 13.449], [3.537, 4.511, 7.694], [4.008, 1.52, 10.793], [5.906, 1.711, 12.741], [9.574, 6.267, 11.454], [3.166, 1.264, 8.085], [1.465, 8.93, 7.726], [0.299, 3.097, 11.492], [3.473, 7.899, 11.56], [2.218, 7.992, 5.401], [10.355, 0.765, 12.66], [6.996, 2.844, 12.325], [8.254, 5.712, 6.365], [1.538, 1.066, 10.121], [6.946, 0.243, 7.302], [10.123, 2.393, 12.808], [9.848, 8.858, 24.195], [2.844, 2.361, 22.627], [8.093, 4.765, 24.622], [8.096, 0.951, 23.107], [9.842, 2.363, 22.624], [4.595, 0.951, 23.11], [4.561, 5.243, 19.283], [8.054, 1.236, 20.962], [2.844, 7.609, 22.61], [1.096, 10.003, 24.627], [6.763, 9.075, 15.427], [8.099, 10.007, 24.628], [9.846, 5.081, 22.807], [6.346, 8.86, 24.199], [6.344, 10.336, 22.818], [1.097, 6.196, 23.09], [9.902, 9.265, 18.921], [4.523, 3.761, 20.771], [4.592, 10.006, 24.633], [1.066, 9.003, 20.782], [9.851, 7.609, 22.607], [2.846, 3.614, 24.208], [6.345, 3.617, 24.203], [8.093, 2.321, 24.579], [2.796, 2.714, 20.5], [9.844, 3.615, 24.206], [9.847, 10.335, 22.812], [4.628, 6.469, 20.948], [4.706, 10.454, 19.348], [7.907, 5.195, 19.153], [4.597, 2.319, 24.583], [6.224, 4.025, 18.999], [6.388, 7.888, 20.49], [1.096, 0.95, 23.106], [9.838, 2.636, 20.536], [1.033, 6.48, 20.862], [1.096, 7.56, 24.566], [9.823, 7.901, 20.492], [1.096, 4.759, 24.624], [1.25, 5.381, 19.119], [8.336, 0.566, 17.186], [2.889, 9.41, 19.107], [6.346, 5.082, 22.802], [8.098, 7.567, 24.561], [6.341, 2.362, 22.623], [2.847, 5.079, 22.81], [2.868, 7.956, 20.535], [8.096, 6.2, 23.088], [2.88, 6.608, 19.059], [4.597, 4.763, 24.624], [8.077, 6.456, 20.901], [2.845, 8.858, 24.198], [1.002, 3.799, 20.55], [8.152, 0.028, 19.231], [1.091, 2.316, 24.58], [4.689, 8.992, 20.788], [6.322, 6.565, 18.963], [4.596, 1.232, 20.954], [6.348, 7.612, 22.609], [4.221, 0.462, 17.244], [6.364, 1.269, 19.005], [1.204, 1.233, 20.951], [8.1, 9.021, 20.697], [9.895, 1.217, 19.198], [4.599, 7.566, 24.561], [10.227, 7.17, 13.934], [6.311, 2.624, 20.502], [2.846, 10.334, 22.814], [9.678, 6.518, 18.903], [2.939, 1.414, 18.932], [4.596, 6.198, 23.089], [1.055, 10.439, 19.284], [10.024, 0.227, 15.52], [9.485, 0.943, 16.501], [0.437, 2.962, 14.048], [5.751, 6.481, 14.53], [9.047, 8.829, 14.981], [8.14, 3.758, 20.594], [8.364, 4.96, 15.99], [10.02, 6.77, 17.479], [1.525, 1.083, 14.774], [6.455, 7.215, 16.652], [1.767, 0.475, 17.154], [6.256, 8.642, 13.376], [2.966, 0.812, 17.63], [8.1, 5.273, 14.681], [7.591, 5.2, 17.054], [4.573, 5.619, 17.111], [9.747, 3.883, 18.525], [6.27, 0.416, 16.369], [10.087, 2.165, 16.833], [0.726, 6.148, 17.233], [9.561, 4.289, 16.168], [2.835, 4.109, 18.879], [9.155, 7.392, 16.714], [9.782, 3.407, 17.224], [0.703, 5.212, 14.755], [3.722, 5.273, 16.228], [6.36, 9.281, 18.796]]}, "structure_after_r2SCAN": {"cell_angstrom": [10.5, 10.5, 30.0], "elements": "O O Si O Si O Si O O O O Si O Si O O Si O O O O O O Si O O O O Si O O O Si Si Si O O Si O O Si O Si O O Si Si O O Si O Si Si O Si Si O O O O O O O O O O O Si O O Si Si Hf O O Hf O Hf Hf O O O O O O Hf O Hf O O O O O Hf Hf O Hf Hf O O Hf Hf O O Hf Hf Hf O O Hf O Hf O O O O O O Hf Hf O O O Hf O Hf O O O O O O O O O O O O Hf O O O Hf Hf O B O O Ca O B B Ca Ca O Ca B O O O O Ca O O O O O B Ca B O", "tags": "111000110001001010101111110011110111101001001100010100001011100110110101222222112212222211212222122111211211212111222212121211211121111121121121111111111111111111111111111", "positions_angstrom": [[7.085, 2.881, 10.68], [3.219, 5.701, 10.209], [0.013, 7.288, 12.379], [10.055, 2.446, 9.163], [4.059, 4.326, 6.213], [10.076, 6.903, 8.005], [2.407, 6.835, 10.98], [8.488, 2.634, 12.881], [9.13, 8.247, 6.126], [6.52, 6.773, 7.968], [8.006, 0.011, 6.058], [4.373, 8.946, 10.722], [5.602, 4.932, 6.147], [1.937, 6.441, 5.905], [1.386, 7.483, 9.91], [5.473, 0.71, 6.796], [6.752, 5.664, 13.674], [7.048, 4.171, 8.2], [7.259, 6.756, 12.51], [9.766, 10.467, 7.911], [9.065, 0.314, 10.387], [5.497, 8.072, 9.998], [3.487, 9.756, 9.662], [3.066, 0.82, 9.646], [4.918, 3.932, 9.759], [10.466, 8.809, 11.768], [3.003, 5.303, 5.367], [2.064, 6.485, 7.531], [9.448, 10.122, 11.844], [6.405, 4.26, 12.921], [2.094, 3.51, 9.578], [2.903, 4.888, 15.31], [3.913, 1.186, 6.64], [8.036, 6.528, 11.091], [6.53, 4.064, 9.731], [5.011, 9.941, 11.846], [1.47, 6.483, 12.238], [9.46, 9.825, 6.421], [7.163, 5.392, 10.394], [7.665, 1.368, 8.253], [1.809, 9.397, 6.163], [8.018, 7.779, 10.048], [6.841, 5.403, 7.145], [6.835, 9.361, 8.172], [8.215, 9.646, 12.74], [0.878, 2.564, 10.098], [6.793, 7.977, 9.027], [0.389, 10.054, 5.637], [3.007, 0.001, 5.93], [4.504, 1.005, 12.259], [3.948, 2.685, 5.921], [3.43, 4.39, 9.296], [1.074, 7.456, 8.366], [0.328, 6.162, 5.6], [9.141, 1.09, 8.927], [9.542, 6.713, 6.478], [3.445, 0.966, 13.418], [3.537, 4.511, 7.694], [4.02, 1.534, 10.768], [5.918, 1.715, 12.72], [9.567, 6.282, 11.47], [3.166, 1.264, 8.085], [1.465, 8.93, 7.726], [0.286, 3.112, 11.48], [3.465, 7.912, 11.551], [2.218, 7.992, 5.401], [10.345, 0.787, 12.633], [6.996, 2.861, 12.311], [8.254, 5.712, 6.365], [1.542, 1.072, 10.128], [6.946, 0.243, 7.302], [10.118, 2.411, 12.8], [9.865, 8.998, 24.099], [2.862, 2.501, 22.53], [8.111, 4.905, 24.526], [8.114, 1.091, 23.011], [9.86, 2.503, 22.528], [4.613, 1.091, 23.014], [4.574, 5.355, 19.201], [8.065, 1.364, 20.866], [2.862, 7.749, 22.514], [1.114, 10.143, 24.531], [6.765, 9.129, 15.371], [8.117, 10.147, 24.532], [9.864, 5.222, 22.711], [6.364, 9.0, 24.103], [6.362, 10.476, 22.722], [1.115, 6.336, 22.994], [9.924, 9.36, 18.812], [4.531, 3.89, 20.683], [4.61, 10.146, 24.537], [1.079, 9.124, 20.686], [9.869, 7.749, 22.511], [2.864, 3.754, 24.112], [6.363, 3.758, 24.107], [8.111, 2.461, 24.483], [2.817, 2.823, 20.394], [9.862, 3.755, 24.11], [9.865, 10.476, 22.715], [4.638, 6.605, 20.85], [4.731, 10.573, 19.262], [7.922, 5.306, 19.079], [4.615, 2.459, 24.487], [6.241, 4.15, 18.94], [6.406, 8.014, 20.392], [1.114, 1.09, 23.01], [9.854, 2.751, 20.439], [1.054, 6.601, 20.771], [1.113, 7.7, 24.47], [9.845, 8.014, 20.392], [1.114, 4.899, 24.527], [1.28, 5.493, 19.033], [8.349, 0.647, 17.09], [2.913, 9.528, 19.029], [6.364, 5.222, 22.706], [8.116, 7.707, 24.465], [6.359, 2.502, 22.527], [2.865, 5.219, 22.713], [2.89, 8.076, 20.441], [8.114, 6.34, 22.992], [2.888, 6.73, 18.956], [4.615, 4.903, 24.528], [8.094, 6.585, 20.802], [2.863, 8.998, 24.102], [1.014, 3.919, 20.442], [8.165, 0.14, 19.143], [1.109, 2.456, 24.484], [4.713, 9.124, 20.702], [6.331, 6.682, 18.87], [4.608, 1.363, 20.857], [6.365, 7.752, 22.513], [4.245, 0.523, 17.147], [6.384, 1.393, 18.908], [1.236, 1.358, 20.844], [8.124, 9.144, 20.602], [9.907, 1.315, 19.119], [4.617, 7.706, 24.465], [10.232, 7.21, 13.932], [6.328, 2.74, 20.413], [2.863, 10.474, 22.718], [9.719, 6.608, 18.815], [2.984, 1.539, 18.812], [4.614, 6.338, 22.992], [1.066, 10.545, 19.189], [10.06, 0.28, 15.461], [9.511, 1.013, 16.421], [0.446, 2.98, 14.028], [5.672, 6.511, 14.453], [9.045, 8.895, 14.952], [8.163, 3.882, 20.516], [8.333, 5.018, 15.918], [10.026, 6.823, 17.385], [1.554, 1.105, 14.735], [6.431, 7.272, 16.571], [1.794, 0.547, 17.072], [6.243, 8.67, 13.343], [2.996, 0.891, 17.537], [8.044, 5.34, 14.62], [7.571, 5.255, 16.989], [4.576, 5.682, 17.019], [9.73, 3.956, 18.427], [6.283, 0.49, 16.274], [10.112, 2.228, 16.767], [0.721, 6.188, 17.114], [9.517, 4.319, 16.064], [2.856, 4.219, 18.787], [9.13, 7.421, 16.638], [9.772, 3.467, 17.138], [0.728, 5.245, 14.722], [3.752, 5.303, 16.122], [6.378, 9.395, 18.708]]}, "run_times": ["melt and quench of 2 cells with the learned potential PET-MAD, 64 runs (171 atoms): 2,069 to 6,524 s each on 4 vCPUs (AMD EPYC, Intel Xeon).", "r²SCAN relaxation, 128 runs (171 atoms): 123 to 849 s each on 16 vCPUs (AMD EPYC, Intel Xeon).", "HSE06 single point, 4 runs (171 atoms): 473 to 707 s each on 16 vCPUs (AMD EPYC)."]}